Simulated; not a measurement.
{"formula": "Ti3MnNi2Al3", "space_group": "P-62m", "property": "magnetic moments under pressure", "method": {"name": "r²SCAN, from cells of slightly less and more volume with the shape and atoms relaxed, at 0 K", "program": "dft", "known_error": "In our tests of r²SCAN on three strongly magnetic metals, the net moment's fall with pressure was within 12% of the measured one in two of them, but three times too small in YFe₂, and in 29 crystals whose d ln m/d ln V was 1 or more, another meta-GGA found no magnetic order in half, and typically differed by a factor of two in the rest."}, "caution": "The crystal's structure or ground state is in some doubt; see the notes after the results.", "structure": {"cell": {"a": 7.096, "c": 2.883}, "sites": [["Ti", "3f", 0.2699, 0, 0], ["Mn", "1b", 0, 0, 0.5], ["Ni", "2c", "1/3", "2/3", 0], ["Al", "3g", 0.6167, 0, 0.5]], "relaxed_in": "r²SCAN", "starting_structure": "a calculated one from the Alexandria database"}, "values": {"log_moment_slope_with_log_volume": 10.9, "hydrostatic_bulk_modulus_GPa": 143}, "ground_state": {"method": "r²SCAN", "program": "dft", "energy_above_hull_meV_per_atom": 129, "magnetic_order": "ferrimagnetic", "kind_of_order_is_decided_in_this_method": false}, "notes_on_the_results": {"notes": ["With 2% less and more volume (steps of 0.02 in ln V), and the shape and atoms relaxed, in the same magnetic order, the pressure changes by +2.97 and −2.74 GPa, which is a bulk modulus of 143 GPa. Each 1% of volume changes a by 0.27% and c by 0.47%.", "The integral of the spin density's size, which is 0.15 μB per atom, changes by −22.72% when squeezed and by +21.05% when stretched, so d ln m/d ln V is 10.94. The net moment changes by −0.135 and +0.109 μB per formula unit.", "The remaining notes are on the crystal's structure and ground state.", "The magnetic order is undecided, since the lowest states are too close to rank with confidence. DFT often gives a metal weak moments that the real one lacks, so this one's may not be real."]}, "run_times": {"this_property": ["r²SCAN relaxation in a fixed cell, 7 runs (9 atoms, 833 k-points, spin-polarised): from 22 s (2 steps) to 50 s (4 steps) on 16 vCPUs (Intel Xeon), summing to 4.0 min."]}}